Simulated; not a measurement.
{"formula": "Co2FeSi", "space_group": "Fm-3m", "property": "relaxed structure and ground state", "method": {"name": "vdW-DF-cx", "program": "VASP 6.6.1", "in_general": "The crystal is relaxed with density functional theory in VASP, a plane-wave PAW code, using vdW-DF-cx, a nonlocal van der Waals functional, with spin. DFT starts from a learned potential's guess (PET-MAD or PET-OMat) where that lies near the starting structure, and from the starting structure too where the guess goes far. A few collinear magnetic orders are tried wherever a moment survives, and the relaxation keeps the starting symmetry unless such an order lowers it. All this is at 0 K, for perfectly ordered crystals, without zero-point energy, spin–orbit coupling or a Hubbard U. VASP gives the energies, forces and stresses, and our own optimiser moves the atoms and the cell, with the stress corrected for the finite cutoff.", "caveats": ["This functional's exchange is a GGA's, which makes a magnetic insulator's gap far too narrow, or closes it. In our test rev-vdW-DF2 gave NiCl₂ 1.0 eV, where HSE06 gave 4.2."]}, "notes": ["This functional's exchange is a GGA's, which makes a magnetic insulator's gap far too narrow, or closes it. In our test rev-vdW-DF2 gave NiCl₂ 1.0 eV, where HSE06 gave 4.2."], "values": {"volume_Å3_per_atom": 10.78, "density_g_per_cm3": 7.77, "formation_energy_eV_per_atom": -0.366, "band_gap_eV": 0.0, "magnetic_order": "ferromagnetic", "net_spin_moment_μB_per_formula_unit": 5.37, "largest_atomic_spin_moment_μB": 2.73}, "structure": {"cell": {"a": 5.567}, "sites": [["Co", "8c", 0.25, 0.25, 0.25], ["Fe", "4a", 0, 0, 0], ["Si", "4b", 0.5, 0.5, 0.5]], "relaxed_in": "vdW-DF-cx", "starting_structure": "a calculated one from the Materials Project", "before_relaxation": {"space_group": "Fm-3m", "cell": {"a": 5.599}, "sites": [["Co", "8c", 0.25, 0.25, 0.25], ["Fe", "4a", 0, 0, 0], ["Si", "4b", 0.5, 0.5, 0.5]]}}, "notes_on_the_results": {"notes": ["Relaxed Co₂FeSi: space group Fm-3m, 4 atoms in the primitive cell, 10.78 Å³ per atom, 7.77 g/cm³", "Neighbours: Co has 4 Si at 2.41 Å, 4 Fe at 2.41 Å and 6 Co at 2.78 Å. Fe has 8 Co at 2.41 Å and 6 Si at 2.78 Å. Si has 8 Co at 2.41 Å and 6 Fe at 2.78 Å. The shortest Fe–Fe distance is 3.94 Å and Si–Si 3.94 Å.", "Formation energy: −0.366 eV per atom, from ferromagnetic hcp Co (space group P6_3/mmc), ferromagnetic bcc Fe (space group Im-3m) and Si (space group Fd-3m).", "Magnetism: ferromagnetic, with a net moment of 5.37 μB per formula unit (μ₀M = 1.451 T). The moments within atomic spheres, whose radii are about 0.4 of each atom's shortest bond and so grow with it, are Co 1.33, Fe 2.73 μB.", "This is the lowest state found from nine collinear starts. On the structure relaxed from parallel spins, rougher runs with fewer k-points give the states these energies in meV per Co or Fe atom, by the share of pairs that are opposed: parallel, 0; 1/4 of Co–Fe at 2.41 Å and 1/3 of Co–Co at 2.78 Å (1.0 μB on Co), +76; 1/4 of Co–Fe at 2.41 Å and half of Co–Co at 2.78 Å (0.9 μB on Co), +85. With each relaxed and with the full k-points, the best other state of short period lies 78 meV per Co or Fe atom higher. An order that turns over less often, as with two layers up and two down, or unevenly, as with one spin in four, lies closer to parallel spins, at +66 meV per Co or Fe atom with the full k-points, but isn't counted as the best other state. The list leaves out further states, from +124 up.", "Band gap (vdW-DF-cx): none, so it is a metal. The density of states at the Fermi level, averaged over about 0.1 eV, is 0.87 per eV per atom. Its spin polarisation is 59%, in favour of the minority spin."]}, "run_times": {"this_calculation": ["VASP, vdW-DF-cx single point, 11 runs: from 24 s (4 atoms, 5×5×5 k-mesh, spin-polarised, light settings) to 2.9 min (8 atoms, 500 k-points, spin-polarised) on 16 vCPUs, summing to 17 min.", "VASP, vdW-DF-cx single point, 2 runs (16 atoms, spin-polarised): 4.1 min (128 k-points, light settings) and 6.8 min (280 k-points) on 32 vCPUs (Intel Xeon).", "The learned potential PET-OMat, finite-difference Hessian to precondition DFT's relaxation, 7 runs: from 6 s (4 atoms) to 12 s (8 atoms) on 4 vCPUs, summing to 53 s.", "VASP, vdW-DF-cx relaxation, 6 runs (spin-polarised): from 55 s (4 atoms, 432 k-points, 2 steps) to 31 min (8 atoms, 256 k-points, 4 steps) on 16 vCPUs (AMD EPYC), summing to 70 min.", "VASP, vdW-DF-cx relaxation (16 atoms, 108 k-points, spin-polarised, 6 steps): 22 min on 32 vCPUs (AMD EPYC).", "VASP, vdW-DF-cx single point with band energies (4 atoms, 14×14×14 k-mesh, bands at 108 k-points, spin-polarised): 81 s on 16 vCPUs (AMD EPYC).", "Together these used 41 vCPU-hours."]}}